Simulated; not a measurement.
{"formula": "Sr3CoMn2O9", "space_group": "C2/m", "property": "lattice thermal conductivity", "of": {"temperature_K": 300}, "method": {"name": "harmonic phonons by finite displacements in r²SCAN+U", "program": "Our DFT code for the forces and phonopy 4.13 for the interpolation, with our own scripts for the force constants and sums", "known_error": "In our tests of r²SCAN, 11 of 136 crystals with a measured structure had an imaginary mode, and in 7 crystals whose lowest mode was at 20i to 73i cm⁻¹, VASP's lay within 9 cm⁻¹ of it."}, "notes": ["The electrons are smeared by 0.15 eV, which weakens any anomaly that comes from the Fermi surface.", "r²SCAN can invent an imaginary mode in a magnetic metal: in our test it gave a stable ferromagnet (hcp Co) a large one, in two programs.", "The k-points can move a metal's low modes far: in our tests a denser mesh raised one by half in one metal, and made a large imaginary one real in another.", "Wavevectors q are in the reciprocal axes of the conventional cell.", "The remaining notes are on the crystal's structure and ground state.", "r²SCAN+U can choose the wrong magnetic order, or give one to a crystal that really has none.", "With a U, an order of the d orbitals can distort a crystal far more than it really does."], "caution": "Some of these results are doubtful; see the notes after them.", "structure": {"cell": {"a": 9.447, "b": 5.399, "c": 6.674, "beta": 90.36}, "sites": [["Sr", "2a", 0, 0, 0], ["Sr", "4i", 0.3333, 0, 0.6666], ["Co", "2c", 0, 0, 0.5], ["Mn", "4i", 0.3333, 0, 0.1673], ["O", "2b", 0, 0.5, 0], ["O", "4e", 0.25, 0.25, 0], ["O", "4i", 0.1728, 0, 0.328], ["O", "8j", 0.0839, 0.2533, 0.6712]], "relaxed_in": "r²SCAN+U (U = 2.3 eV on Co and 1.7 eV on Mn)", "starting_structure": "a calculated one from the Alexandria database"}, "values": {"conductivity_W_per_m_K": null}, "ground_state": {"method": "r²SCAN+U", "program": "our DFT code", "energy_above_hull_meV_per_atom": 49, "magnetic_order": "ferromagnetic", "kind_of_order_is_decided_in_this_method": false}, "notes_on_the_results": {"notes": ["No conductivity was calculated, since the Boltzmann equation needs every phonon to be real.", "The imaginary modes weren't calculated again with more k-points, although too few can make one where the bands are steep.", "There are imaginary modes at 6 of the 6 wavevectors that were calculated. The lowest calculated mode is 802i cm⁻¹ at the zone-boundary point q = (1, 0, 0). It has 96% of its kinetic energy on O. O moves furthest. So the crystal, as calculated, would distort at 0 K.", "With a Hubbard U, so large an imaginary mode probably means that the electrons' calculated state is itself unstable, or nearly so, to an order of charges or orbitals that its cell or symmetry leaves out. It then doesn't show that the real crystal distorts. So none of its frequencies counts as a value.", "Its d or f orbitals are ordered, and how its modes split depends on which of their states the search found.", "The remaining notes are on the crystal's structure and ground state.", "The crystal's structure is within 0.1 Å of space group P-3m1.", "The crystal's relaxation began in space group P-3m1 with 15 atoms in the primitive cell, and didn't keep that symmetry.", "The ground state's Fermi level lies about 0.4 eV below a gap of about 0.6 eV, with 1 hole between them for every 15 atoms.", "The crystal comes out as a metal with its U, which suits insulators: a U favours moments, and an order of charges or orbitals that would open a gap can be missed."]}, "run_times": {"this_property": ["Our DFT code, r²SCAN+U single point, 132 runs (spin-polarised): from 31 s (15 atoms, 256 k-points) to 4.7 min (30 atoms, 128 k-points) on 16 vCPUs, summing to 4.0 h.", "phonopy, phonon spectrum and thermal properties from given force constants (15 atoms): 3 s on 4 vCPUs (AMD EPYC).", "phonopy, phonon density of states from given force constants (15 atoms): 2 s on 4 vCPUs (AMD EPYC).", "Together these used 64 vCPU-hours."]}}